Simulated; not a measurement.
{"formula": "TiI2Cl", "space_group": "Amm2", "property": "lattice thermal conductivity", "of": {"temperature_K": 300}, "method": {"name": "the phonons' Boltzmann equation by relaxation times, with three-phonon and isotope scattering but none by spins, and wave-like tunnelling between branches, on forces from r²SCAN+U+rVV10", "program": "The DFT code and phono3py 4.13, with our own scripts for the force constants", "known_error": "In our tests near 300 K, some in PBEsol, crystals that were too anharmonic for this method or had imaginary modes came out at 0.3 to 4 times the measured value."}, "notes": ["I and Cl are ordered here on sites with like surroundings, over which a real sample may mix them at random. The conductivity is the ordered model's. Scattering by disorder is left out, so the disordered alloy's may be several times lower, above all where it mixes unlike masses.", "An element's sites are numbered in the order in which the structure lists them.", "Wavevectors q are in the reciprocal axes of the conventional cell. After ≡ comes the shortest equivalent one.", "The values leave out spin–orbit coupling.", "The remaining notes are on the crystal's structure and ground state.", "In our tests on five chlorides and bromides, the gap in r²SCAN with a U was up to 1.5 eV too narrow.", "r²SCAN+U+rVV10 can choose the wrong magnetic order, or give one to a crystal that really has none.", "A U can give moments to a compound with one d electron that really has none, as it does the metal SrVO₃, and VO₂, whose ions really pair."], "caution": "Some of these results are doubtful; see the notes after them.", "structure": {"cell": {"a": 6.371, "b": 12.047, "c": 7.105}, "sites": [["Ti", "4c", 0.2591, 0, 0], ["I", "2a", 0, 0, 0.3219], ["I", "2b", 0.5, 0, 0.669], ["I", "4d", 0, 0.1657, 0.8504], ["Cl", "4e", 0.5, 0.1376, 0.1322]], "relaxed_in": "r²SCAN+U+rVV10 (U = 1.4 eV on Ti)", "starting_structure": "a calculated one from the Open Quantum Materials Database"}, "values": {"conductivity_W_per_m_K": null}, "ground_state": {"method": "r²SCAN+U+rVV10", "program": "dft", "energy_above_hull_meV_per_atom": 36, "magnetic_order": "antiferromagnetic"}, "notes_on_the_results": {"notes": ["The conductivity isn't settled, since the fitted force constants give imaginary phonons, among them one of 7i cm⁻¹ at the zone-boundary point q = (0, 0, 1) ≡ (0, 1, 0) (in the Brillouin zone of Amm2), moving the atoms mostly along a, with 76% of its kinetic energy on I (38% on I3 and 19% on I1), 14% on Ti and 10% on Cl, which may be the fit's error or a real instability.", "With the imaginary modes simply left out, phono3py gives 1.5 W/(m K) at 300 K, as a mean over directions, with principal values from 0.32 to 3.3. That is by relaxation times and tunnelling, and without four-phonon scattering. It may be far off, and counts as no value. In our test in DFT, five real crystals with modes of up to 110i cm⁻¹ came out at 0.3 to 1.9 times their measured conductivities.", "The forces are those of the antiferromagnetic state that was calculated, at 0 K. Its spins or orbitals then have less symmetry than the crystal, so the fit averages the force constants over their domains, and misses the harmonic forces by 1.3%. Heat that the spins carry is left out, and so is their scattering of phonons. That scattering would lower the lattice's part, above all where the spins are disordered. In our test at 300 K, MnF₂, MnO and MnTe, and NiO and Fe₂O₃ with a U, came out at 0.7 to 1.4 times their measured conductivities, but Cr₂O₃ at 3.4 times.", "Its harmonic spectrum, by frozen waves, leaves it unsettled whether any mode is imaginary."]}, "run_times": {"this_property": ["Drawing of randomly displaced supercells: 2 s on 4 vCPUs (AMD EPYC).", "r²SCAN+U+rVV10 single point, 48 runs (spin-polarised): from 1.9 min (128 atoms, 2 k-points) to 22 min (160 atoms, 4 k-points) on 16 vCPUs, summing to 7.1 h.", "r²SCAN+U+rVV10 single point, 2 runs (spin-polarised): 6.3 min (128 atoms, 4 k-points) and 8.2 min (160 atoms, 3 k-points) on 32 vCPUs.", "PBEsol+U single point, 2 runs (32 atoms, 12 k-points, spin-polarised): 9 to 22 s each on 16 vCPUs.", "PBEsol+U search for the lowest filling of the orbitals (32 atoms, 9 k-points, spin-polarised, light settings): 5.3 min on 16 vCPUs (Intel Xeon).", "PBEsol+U relaxation, 2 runs (32 atoms, spin-polarised): 73 s (32 k-points, 2 steps) and 93 s (12 k-points, 7 steps) on 16 vCPUs (Intel Xeon).", "PBEsol+U single point with band energies, 3 runs (32 atoms, 32 k-points, spin-polarised): from 1.7 min (bands at 42 k-points) to 4.7 min (bands at 43 k-points) on 16 vCPUs (Intel Xeon), summing to 8.5 min.", "PBEsol+U DFPT permittivity and Born charges with their ground state (32 atoms, 18 k-points, spin-polarised): 1.9 h on 32 vCPUs (Intel Xeon).", "phono3py, harmonic phonons, after a fit of force constants to given forces (8 atoms, 1,210 q-points): 48 s on 16 vCPUs (AMD EPYC).", "phono3py, phonon Boltzmann transport by relaxation times with three-phonon scattering, after a fit of force constants to given forces (8 atoms, 1,210 q-points): 2.1 min on 16 vCPUs (AMD EPYC).", "Together these used 188 vCPU-hours."]}}